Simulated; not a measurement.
{"formula": "Pd5Pt2Cu", "space_group": "I4/mmm", "property": "optical response and colour of a metal", "method": {"name": "r²SCAN", "program": "dft", "known_error": "In our tests on 21 metals, its reflectance near 633 nm missed the measured one by 4 percentage points in the median, but by 19 to 28 in copper, TiN and AuAl₂, and in an earlier test by 38 in VN."}, "notes": ["The spectrum is that of independent particles, without local fields or spin–orbit coupling. The free electrons' damping isn't calculated, but taken as 0.1 eV. The transitions between bands are smeared by 0.1 eV, and their lifetimes, which would smooth peaks and dips, are left out.", "A reflectance is a flat surface's at normal incidence, and the colour is that of its mirror reflection in daylight. They and ε are means over polarisations. The film is free-standing and has that mean ε, and the sunlight is AM1.5G. The sphere is far smaller than the wavelength, and a value for a range is a mean over photon energy.", "The lowest plasmon is taken as the first energy at which ε₁ rises through zero with an ε₂ under 2, or under 5 if that zero is sharp. The strongest peak of energy loss can lie far higher. Over 8 eV ε₁ often grazes zero, so the plasmon can be many eV wide, and another zero could have counted. Its energy hasn't been tested against measurement."], "caution": "The crystal's structure or ground state is in some doubt; see the notes after the results.", "structure": {"cell": {"a": 3.883, "c": 15.497}, "sites": [["Pd", "2a", 0, 0, 0], ["Pd", "8g", 0, 0.5, 0.1211], ["Pt", "4e", 0, 0, 0.2485], ["Cu", "2b", 0, 0, 0.5]], "relaxed_in": "r²SCAN", "starting_structure": "a calculated one from the Alexandria database"}, "values": {"unscreened_plasma_energy_of_free_electrons_eV": 5.76, "least_unscreened_plasma_energy_over_polarisations_eV": 5.03, "polarisation_of_plasmon_and_onset": "across c", "lowest_plasmon_eV": 23.64, "interband_onset_eV": null, "reflectance_percent": {"450 nm": 67, "550 nm": 72, "633 nm": 76, "650 nm": 77}, "permittivity_at_633_nm": {"ε1": -20, "ε2": 19}, "interband_ε2": {"0.5 eV": 139, "0.75 eV": 72, "1 eV": 50, "1.25 eV": 38, "1.5 eV": 30, "2 eV": 18, "3 eV": 9.9, "5 eV": 4.6}, "plasmonic_quality_−ε1/ε2_at_633_nm": 1.1, "colour_CIELAB": {"L*": 88, "a*": 1, "b*": 4, "C*": 4}, "sunlight_absorbed_by_an_opaque_piece_percent": 23, "daylight_through_a_10_nm_film_percent": 22, "width_of_hyperbolic_range_eV": 0.0, "absorption_of_a_small_sphere_in_water_um2_per_um3": {"400 to 700 nm": 14, "700 to 1350 nm": 2.4}, "mean_interband_ε2_from_800_to_2500_nm": 58}, "ground_state": {"method": "r²SCAN", "program": "dft", "energy_above_hull_meV_per_atom": 27, "magnetic_order": "none"}, "notes_on_the_results": {"notes": ["The free electrons' plasma energy is 5.76 eV (6.1 across c and 5.0 along c). The plasmon is given for light polarised across c, where the crystal conducts best. That polarisation's ε₁ first rises through zero at 7.60 eV, but with an ε₂ of 2.5 that is too damped to count as a plasmon. With such a loss a zero counts only if its width is under a fifth of its energy, and this one's width is more than that energy. The lowest zero that is sharp, or has little loss, is the plasmon at 23.64 eV.", "For light polarised across c, the ε₂ of the transitions between bands is already over 1 at 0.3 eV, the lowest energy that is looked at, so no onset is given. A clear window, in which it stays under 1 just above the plasmon, is looked for only where the plasmon lies under 5 eV.", "At 633 nm, depending on the polarisation, it reflects 77% across c and 75% along c, a contrast of 2 points.", "The absorption of a small sphere of it in water has no strong, clear peak between 0.5 and 5 eV, but rises to 108 μm² per μm³ by 5 eV. The sphere's plasmon needs ε₁ near −3.5 and a small ε₂.", "The remaining notes are on the crystal's structure and ground state.", "The crystal lies 27 meV per atom above another structure of this formula, one built by analogy with a form of Li₂Pd₅Cu, in space group Immm."]}, "run_times": {"this_property": ["r²SCAN single point with independent-particle optics (8 atoms, 512 k-points, 146 bands, k·p interpolation between the k-points): 2.8 min on 4 vCPUs (Intel Xeon)."]}}